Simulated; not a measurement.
{"formula": "ZrS2", "space_group": "P-3m1", "property": "the gap and the moments in a hybrid functional", "method": {"name": "a hybrid functional, starting from the crystal as relaxed in r²SCAN+rVV10", "program": "dft", "settings": {"hybrid": "PBE0"}, "run_in": "PBE0", "as_run": ["The DFT code calculated the crystal as relaxed in r²SCAN+rVV10, with no atom moved, in PBE0, which has 25% exact exchange at every range, with the rest of exchange and correlation from PBE."], "in_general": "Bands and any moments are made self-consistent in the hybrid from the ground state's magnetic order, with atoms held and without spin–orbit coupling. The less a crystal screens, the more exact exchange it needs. In our tests against 125 nonmagnetic solids' measured gaps, HSE06 was mostly nearer where PBE0 gave under 5 eV, which averaged 0.5 too wide. PBE0 was nearer above. Beyond 6.5 eV both fell short. The DFT code gives the levels and the moments, and our own scripts find the band edges among them."}, "notes": ["The DFT code calculated the crystal as relaxed in r²SCAN+rVV10, with no atom moved, in PBE0, which has 25% exact exchange at every range, with the rest of exchange and correlation from PBE."], "structure": {"cell": {"a": 3.674, "c": 5.86}, "sites": [["Zr", "1a", 0, 0, 0], ["S", "2d", "1/3", "2/3", 0.2462]], "relaxed_in": "r²SCAN+rVV10", "starting_structure": "a calculated one from the Materials Project"}, "values": {"band_gap_by_PBE0_in_eV": 2.35}, "notes_on_the_results": {"notes": ["Band gap (PBE0): 2.35 eV, indirect, from a point near k = (0.06, 0.03, 0) to L. The least direct gap is 3.07 eV, at Γ. r²SCAN+rVV10's own gap is 1.16 eV, and its least direct gap is 1.80 eV. Here k is in the reciprocal axes of the conventional cell."]}, "run_times": {"this_calculation": ["PBE0 single point with band energies (3 atoms, 288 k-points, bands at 3 k-points): 25 s on 16 vCPUs (AMD EPYC)."]}}